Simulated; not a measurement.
{"formula": "Ca2MgPt4Ga3", "space_group": "P-4m2", "property": "plasma frequency and Fermi velocity", "method": {"name": "r²SCAN", "program": "The DFT code and BoltzTraP2 26.3.1", "known_error": "In our tests on 28 metals, its plasma frequencies missed the measured ones by 13% in the median and were mostly too high, most of all in the magnets Fe and FeSn, at 1.7 and 2.6 times the measured."}, "notes": ["BoltzTraP2 interpolated the bands from 693 irreducible k-points. The sums over the Fermi surface are at 300 K, without spin–orbit coupling. The plasma frequency is Drude's, unscreened. All electrons are taken to have one mean free path λ, which isn't calculated. Correlations that make electrons heavier are left out."], "values": {"plasma_frequency_eV": 4.09, "rms_fermi_velocity_1e5_m_per_s": 5.87, "resistivity_times_mean_free_path_1e-16_ohm_m2": 18.2, "lowest_plasma_frequency_eV": 3.85, "highest_plasma_frequency_eV": 4.21, "resistivity_times_mean_free_path_along_best_axis_1e-16_ohm_m2": 16.4, "resistivity_times_mean_free_path_along_worst_axis_1e-16_ohm_m2": 23.3}, "structure": {"cell": {"a": 4.112, "c": 11.13}, "sites": [["Ca", "2g", 0, 0.5, 0.2548], ["Mg", "1a", 0, 0, 0], ["Pt", "1c", 0.5, 0.5, 0.5], ["Pt", "1d", 0, 0, 0.5], ["Pt", "2g", 0, 0.5, 0.8551], ["Ga", "1b", 0.5, 0.5, 0], ["Ga", "2g", 0, 0.5, 0.6315]], "relaxed_in": "r²SCAN", "starting_structure": "a calculated one from the Alexandria database"}, "ground_state": {"method": "r²SCAN", "program": "dft", "energy_above_hull_meV_per_atom": 3, "magnetic_order": "none"}, "notes_on_the_results": {"notes": ["The plasma frequency is 4.21 eV in the ab plane and 3.85 along c, with a root mean square of 4.09. On their own k-mesh, these sums have 0.35 states per eV and atom at the Fermi level.", "The resistivity times λ is 16.4 × 10⁻¹⁶ Ω m² in the ab plane and 23.3 along c, with a harmonic mean of 18.2."]}, "run_times": {"this_property": ["r²SCAN single point with band energies (10 atoms, 256 k-points, bands at 50 k-points): 34 s on 4 vCPUs (AMD EPYC).", "r²SCAN single point with band energies, 6 runs (10 atoms, 256 k-points): from 15 s (bands at 115 k-points) to 35 s (bands at 320 k-points) on 16 vCPUs, summing to 2.5 min.", "BoltzTraP2, band interpolation and Boltzmann transport, 4 runs (10 atoms): from 6 s (8 bands, 50 irreducible k-points) to 9 s (9 bands, 115 irreducible k-points) on 4 vCPUs (AMD EPYC), summing to 31 s.", "Together these used 44 vCPU-minutes."]}}